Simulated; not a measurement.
{"formula": "AgIn5Ga4", "space_group": "P4/mmm", "property": "Bader charges", "method": {"name": "r²SCAN, with Bader's analysis of the density", "program": "our DFT code", "known_error": "In our tests on over 100 crystals, our DFT code's and VASP's mean charges of an element differed by 0.01 e in the median, and by about 0.3 e at most, in perchlorates, where our DFT code's match a calculation with all the electrons."}, "notes": ["Sites are numbered by element in the order of the structure's list, and are given only where an element's atoms differ by 0.05 e or more.", "A Bader charge is not an oxidation state: in a salt it's usually smaller, and in an alloy it also counts how the atoms share the space.", "Our own script averages the atoms' charges, and gives any maximum of the density on a bond between two like atoms of a non-metal or metalloid to those atoms.", "Electrons between the atoms, as in an electride, count as an atom's unless the density has a maximum there."], "structure": {"cell": {"a": 3.173, "c": 21.663}, "sites": [["Ag", "1a", 0, 0, 0], ["In", "1d", 0.5, 0.5, 0.5], ["In", "2h", 0.5, 0.5, 0.0944], ["In", "2h", 0.5, 0.5, 0.2981], ["Ga", "2g", 0, 0, 0.1957], ["Ga", "2g", 0, 0, 0.3984]], "relaxed_in": "r²SCAN", "starting_structure": "a calculated one from the Alexandria database"}, "values": {"mean_charges_e": {"Ag": -0.25, "In": 0.13, "Ga": -0.1}, "charges_of_unlike_sites_e": {"In1": 0.12, "In2": 0.17, "In3": 0.1}, "mean_basin_volumes_Å3": {"Ag": 20.4, "In": 22.7, "Ga": 21.0}}, "ground_state": {"method": "r²SCAN", "program": "our DFT code", "energy_above_hull_meV_per_atom": 107, "magnetic_order": "none"}, "run_times": {"this_property": ["Our DFT code, r²SCAN single point with Bader charges (10 atoms, 484 k-points): 37 s on 4 vCPUs (AMD EPYC)."]}}